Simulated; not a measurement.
{"subject": "Diffusion of one Ir adatom on Si(111), with one H on each top Si atom", "series": ["Adatoms on Si(111), with one H on each top Si atom, in which the adatom changes"], "substrate": "The cell has H₁₈Si₅₄ and one adatom, in 11.53 × 11.53 Å at 120°, and is 25.5 Å high. The slab was cut from the bulk crystal, with 3 bilayers and an H-capped back. The lowest bilayer and its H are held. Its lattice constants are r²SCAN+rVV10's. The clean slab was relaxed in each semilocal method, also from one random shake, which found nothing lower by over 0.02 eV.", "method": {"r²SCAN+rVV10": "Plane-wave PAW in the DFT code, with a cutoff of 570 eV (the middle of a smooth one), 2 × 2 k-points centred on Γ, Gaussian smearing of 0.01 eV extrapolated to zero, and a dipole correction. Spin is collinear, with a free moment. Each site and saddle is converged to 0.03 eV/Å on DFT's own forces, and each saddle's DFT curvature along its path is negative or nearly zero, unless a doubt says otherwise. Forces had an SCF tolerance of 1e-6 eV an atom, which is looser than the default. Each energy had the default, and the program's search for lower electronic states.", "rev-vdW-DF2": "Converged in the same way in the same cell, with a cutoff of 510 eV. r²SCAN+rVV10's points didn't give its barriers, so it had a search of its own, from those paths.", "PBEsol": "Converged in the same way in the same cell, with a cutoff of 510 eV. r²SCAN+rVV10's points didn't give its barriers, so it had a search of its own, from those paths.", "HSE06+D3(BJ)": "Single points on r²SCAN+rVV10's structures, at 510 eV, with the search for lower electronic states. D3 has its published weights, under which its coefficients can jump along a path, so the barriers are HSE06's without it. Only each route's highest saddle was repeated.", "search": "The learned potential PET-MAD-S v1.6.0, corrected to this case's 208 r²SCAN+rVV10 points, proposed the structures. From 8 unlike places it found 5 sites and traced 18 paths between sites. Exchange with the surface's atoms isn't covered. Every energy here is DFT's, but which sites a saddle joins, and the stability of each point in other directions, rest on that corrected potential. Two uncorrected potentials also relaxed starts on and between the surface's caps, and gave no new low site. One more round let routes stop at minima beneath the surface that lie above the lowest site, and gave no clearly lower route on the corrected potential.", "left_out": "The energies have no zero-point or thermal part, and no spin–orbit coupling. The cell is neutral, and the surface has no defects but those named."}, "known_errors": ["Against 87 measured barriers on flat faces, mostly of metals, r²SCAN+rVV10's median error is 26% (0.08 eV), more often too high than too low, which misses our mark of 20%. Between cases that share an adatom or a substrate and differ by over 0.1 eV, it has the right order in 169 of 186 pairs, with a mean error of 47% of the mean difference. The measurements have errors too, and those of different laboratories sometimes differ severalfold. Only 9 of them aren't on metals (Ge(001), Si(001), TiO2(110), graphene), and there the median error is 31% (0.09 eV), or 26% in PBEsol.", "Against 26 measured adsorption energies of metal atoms, nearly all on metals, r²SCAN+rVV10's median error is 26% (0.53 eV; always guessing the measured median gives 15%), and it binds too strongly in 21. That misses our mark of 10%.", "A harder search from other starts, begun on another potential, was made for 19 random cases of this sort (4 slower ones, on the less symmetric faces above all, had not ended, and may do worse). It changed 1 of 18 barriers by over 0.03 eV (+0.12 eV), and 3 more had a value in only one of the searches. Rearranged structures are only met by chance, and it met one over 0.1 eV below the usual search's lowest in 4 of those cases. In one its lowest site was 0.1 eV (3%) lower.", "Thicker or wider slabs of this sort weren't tried with an adatom."], "meanings": "An adsorption energy is from the clean slab and the free atom, and is negative where the atom binds. A barrier for hopping is the highest saddle on the lowest route that was found from the adatom's lowest site to a copy of it, less that site's energy. A structure counts as rearranged, and not as a site, if an atom of the slab has left its place, or if the adatom lies over 2 Å below where it would touch the slab from above (by covalent radii). Hydrogen isn't counted in that height, and at a site the hydrogens may have turned, and one may have left its atom, by up to 4.2 Å.", "doubts": ["Some of these results are doubtful; see the notes after them."], "energies_eV": {"adsorption energy": {"r²SCAN+rVV10": -5.586, "rev-vdW-DF2": -5.697, "PBEsol": -6.705, "HSE06+D3(BJ)": -5.235}, "adsorption energy in a structure with a surface bond to H opened": {"r²SCAN+rVV10": -4.487, "rev-vdW-DF2": -4.656, "PBEsol": -6.37}}, "not_found": ["r²SCAN+rVV10 has no barrier for hopping in the easiest direction, as it didn't converge on a saddle at the top of the path.", "rev-vdW-DF2 has no barrier for hopping in the easiest direction, as it didn't converge on a saddle at the top of the path.", "PBEsol has no barrier for hopping in the easiest direction, as it didn't converge on a saddle at the top of the path."], "agreement_between_methods": ["The adsorption energy spans 1.470 eV among these 4 methods, or 25% of their mean size.", "The adsorption energy in a structure with a surface bond to H opened spans 1.883 eV among these 3 methods, or 36% of their mean size.", "They agree on the sign of each energy that more than one of them gives."], "sites_and_saddles_in_r²SCAN+rVV10": {"lowest site": {"nearest_neighbours_A": "1 Si at 2.30, 2 Si at 2.37, 1 Si at 2.38, 2 Si at 2.44", "height_over_the_clean_slab's_outermost_atom_A": -1.51, "most_displaced_atom_of_the_slab": "H, by 0.58 Å", "adatom's_Hirshfeld_moment_muB": 0.0, "atoms_around_the_adatom_A": "Ir 0.00 0.00 0.00; Si 0.00 2.19 -0.69; Si -2.14 1.00 0.21; Si 2.14 1.00 0.21; Si 0.00 -2.37 0.18; Si -2.01 -1.18 -0.71; Si 2.01 -1.18 -0.71; H 0.00 -2.70 1.64; H 2.48 1.08 1.66; H -2.48 1.08 1.67; Si 0.00 2.16 -3.06; Si -1.93 -1.18 -3.07; Si 1.93 -1.18 -3.07; Si 0.00 -0.07 -3.85"}, "structure with a surface bond to H opened": {"found": "Apart from the search, by a relaxation that began with the atom inside such a bond. Here one Si–H bond has gone from 1.50 to 2.22 Å, with that H 1.61 Å from the adatom. Any other method relaxed this structure. The adatom then moved by 0.8 Å in PBEsol, so the methods' structures may differ.", "nearest_neighbours_A": "1 H at 1.61, 1 H at 1.79, 1 Si at 2.23, 1 Si at 2.37, 1 Si at 2.57", "height_over_the_clean_slab's_outermost_atom_A": -0.13, "most_displaced_atom_of_the_slab": "H, by 1.04 Å, with its neighbours 1 Ir at 1.61 Å", "adatom's_Hirshfeld_moment_muB": 0.54, "atoms_around_the_adatom_A": "Ir 0.00 0.00 0.00; H 1.13 0.99 0.59; H -1.40 -1.11 0.12; Si 0.43 1.66 -1.42; Si 0.62 -0.69 -2.19; Si -1.39 -1.59 -1.47; H 2.50 -1.76 0.11; Si 2.52 -1.74 -1.38; H -3.34 1.68 0.13; Si -1.45 2.79 -2.16; Si -3.34 1.67 -1.36; Si -3.34 -0.53 -2.16"}}, "in_the_other_searches": {"rev-vdW-DF2": {"lowest site": {"nearest_neighbours_A": "1 Si at 2.29, 1 Si at 2.36, 1 Si at 2.38, 1 Si at 2.42, 2 Si at 2.47", "size_of_the_adatom's_moment_muB": 0.0}}, "PBEsol": {"lowest site": {"nearest_neighbours_A": "1 Si at 2.31, 3 Si at 2.38, 1 Si at 2.43, 1 Si at 2.44", "size_of_the_adatom's_moment_muB": 0.0}}}, "clean_surface": {"band_edges_on_a_Γ_centred_3x3_mesh_from_the_vacuum_eV": {"r²SCAN+rVV10": [-4.92, -3.63], "HSE06+D3(BJ)": [-5.15, -3.44]}, "the_same_at_the_k_points_of_the_adatom's_runs,_which_can_miss_the_edges": {"r²SCAN+rVV10": [-4.92, -3.63], "HSE06+D3(BJ)": [-5.15, -3.44]}}, "free_atom": {"moment_muB": {"r²SCAN+rVV10": 3.0, "rev-vdW-DF2": 3.0, "PBEsol": 3.0, "HSE06+D3(BJ)": 3.0}}, "notes_on_the_results": {"doubts": ["The search's lowest site opens no bond of the surface's caps. A separate start, with the atom inside one of the surface's bonds to H, ended with one Si–H bond open, 1.10 eV higher in r²SCAN+rVV10. That is only a local minimum, and the search itself converged a lower one with such a bond open, 0.40 eV above its lowest site.", "At the lowest site the atom lies within the top layers, with six or more of their atoms around it, so it is no ordinary adatom.", "In r²SCAN+rVV10 the lowest site has partly filled or nearly touching levels, so the energy and moment there may depend on the cell and the k-mesh, and no polaron was sought.", "In HSE06+D3(BJ) the lowest site has partly filled or nearly touching levels, so the energy and moment there may depend on the cell and the k-mesh, and no polaron was sought."]}, "run_times": ["r²SCAN+rVV10 relaxation of a clean slab (72 atoms): 49 s on 16 vCPUs (AMD EPYC).", "search for sites and paths on the learned potential PET-MAD-S v1.6.0 (73 atoms): 560 s on 8 vCPUs (Intel Xeon).", "r²SCAN+rVV10 single points that steer the search in the DFT code, 53 runs (73 atoms): 75 to 911 s each on 16 vCPUs (AMD EPYC, AMD EPYC 9755, Intel Xeon, Intel Xeon 6975P-C, Intel Xeon Platinum 8259CL).", "search for sites and paths on the learned potential PET-MAD-S v1.6.0, corrected to the DFT points so far, 24 runs (73 atoms): 645 to 4,739 s each on 8 vCPUs (AMD EPYC, Intel Xeon).", "search for sites and paths on the learned potential PET-MAD-S v1.6.0, corrected to the DFT points so far, 31 runs (73 atoms): 616 to 5,856 s each on 16 vCPUs (AMD EPYC, Intel Xeon).", "r²SCAN+rVV10 points that settle a minimum, and its search for lower states, in the DFT code, 5 runs (73 atoms): 336 to 2,021 s each on 16 vCPUs (Intel Xeon).", "r²SCAN+rVV10 points that settle a saddle, and its search for lower states, in the DFT code, 10 runs (73 atoms): 126 to 6,600 s each on 16 vCPUs (AMD EPYC, Intel Xeon).", "search for sites between the caps, on the learned potential PET-MAD-S v1.6.0 (73 atoms): 66 s on 16 vCPUs (Intel Xeon).", "search for sites between the caps, on the learned potential PET-OMat-S v1.0.0 (73 atoms): 60 s on 16 vCPUs (Intel Xeon).", "r²SCAN+rVV10 single point of a clean slab, with the search for lower states, in the DFT code (72 atoms): 104 s on 16 vCPUs (AMD EPYC).", "r²SCAN+rVV10 states of a free atom in the DFT code (1 atoms): 242 s on 8 vCPUs (AMD EPYC).", "r²SCAN+rVV10 single point of a clean slab, for its band edges, in the DFT code (72 atoms): 6 s on one H200.", "r²SCAN+rVV10 points that settle a minimum, and its search for lower states, in the DFT code (73 atoms): 85 s on one H100.", "rev-vdW-DF2 relaxation of a clean slab, 2 runs (72 atoms): 23 to 64 s each on 16 vCPUs (AMD EPYC).", "rev-vdW-DF2 points that settle a minimum, and its search for lower states, in the DFT code (73 atoms): 56 s on one H100.", "PBEsol relaxation of a clean slab, 2 runs (72 atoms): 12 to 44 s each on 16 vCPUs (AMD EPYC).", "PBEsol points that settle a minimum, and its search for lower states, in the DFT code, 2 runs (73 atoms): 30 to 57 s each on one H100.", "rev-vdW-DF2 single point of a clean slab, with the search for lower states, in the DFT code (72 atoms): 39 s on 16 vCPUs (AMD EPYC).", "rev-vdW-DF2 states of a free atom in the DFT code (1 atoms): 81 s on 8 vCPUs (AMD EPYC).", "rev-vdW-DF2 points that settle a minimum, and its search for lower states, in the DFT code, 3 runs (73 atoms): 137 to 386 s each on 16 vCPUs (AMD EPYC, AMD EPYC 9755).", "rev-vdW-DF2 single points that steer the search in the DFT code, 39 runs (73 atoms): 39 to 375 s each on 16 vCPUs (AMD EPYC, AMD EPYC 9755, Intel Xeon, Intel Xeon 6975P-C).", "rev-vdW-DF2 points that settle a saddle, and its search for lower states, in the DFT code, 16 runs (73 atoms): 136 to 1,649 s each on 16 vCPUs (AMD EPYC, AMD EPYC 9755, Intel Xeon, Intel Xeon 6975P-C, Intel Xeon Platinum 8488C).", "rev-vdW-DF2 points that settle a saddle, and its search for lower states, in the DFT code, 4 runs (73 atoms): 40 to 59 s each on one H100.", "rev-vdW-DF2 single points that steer the search in the DFT code, 7 runs (73 atoms): 10 to 23 s each on one H100.", "PBEsol single point of a clean slab, with the search for lower states, in the DFT code (72 atoms): 54 s on 16 vCPUs (AMD EPYC).", "PBEsol states of a free atom in the DFT code (1 atoms): 33 s on 8 vCPUs (AMD EPYC).", "PBEsol points that settle a minimum, and its search for lower states, in the DFT code, 6 runs (73 atoms): 177 to 633 s each on 16 vCPUs (AMD EPYC, Intel Xeon, Intel Xeon 6975P-C).", "PBEsol single points that steer the search in the DFT code, 35 runs (73 atoms): 33 to 244 s each on 16 vCPUs (AMD EPYC, AMD EPYC 9755, Intel Xeon, Intel Xeon 6975P-C, Intel Xeon Platinum 8488C).", "PBEsol points that settle a saddle, and its search for lower states, in the DFT code, 7 runs (73 atoms): 194 to 293 s each on 16 vCPUs (AMD EPYC, AMD EPYC 9755, Intel Xeon, Intel Xeon Platinum 8259CL).", "PBEsol single points that steer the search in the DFT code, 7 runs (73 atoms): 9 to 21 s each on one H100.", "PBEsol points that settle a saddle, and its search for lower states, in the DFT code, 4 runs (73 atoms): 33 to 107 s each on one H100.", "HSE06+D3(BJ) single point of a clean slab, with the search for lower states, in the DFT code (72 atoms): 23 s on one H100.", "HSE06+D3(BJ) states of a free atom in the DFT code (1 atoms): 86 s on 8 vCPUs (AMD EPYC).", "HSE06+D3(BJ) single point of a clean slab, for its band edges, in the DFT code (72 atoms): 10 s on one H100.", "HSE06+D3(BJ) single points, with the search for lower states, in the DFT code (73 atoms): 268 s on 32 vCPUs (AMD EPYC).", "r²SCAN+rVV10 single points that steer the search in the DFT code, 4 runs (73 atoms): 12 to 13 s each on one H100.", "r²SCAN+rVV10 points that settle a saddle, and its search for lower states, in the DFT code, 5 runs (73 atoms): 39 to 54 s each on one H100."]}